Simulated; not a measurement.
{"formula": "Y3Pt4Si2", "space_group": "C2/m", "property": "optical response and colour of a metal", "method": {"name": "r²SCAN", "program": "dft", "known_error": "In our tests on 21 metals, its reflectance near 633 nm missed the measured one by 4 percentage points in the median, but by 19 to 28 in copper, TiN and AuAl₂, and in an earlier test by 38 in VN."}, "notes": ["The spectrum is that of independent particles, without local fields or spin–orbit coupling. The free electrons' damping isn't calculated, but taken as 0.1 eV. The transitions between bands are smeared by 0.1 eV, and their lifetimes, which would smooth peaks and dips, are left out.", "A reflectance is a flat surface's at normal incidence, and the colour is that of its mirror reflection in daylight. They and ε are means over polarisations. The film is free-standing and has that mean ε, and the sunlight is AM1.5G. The sphere is far smaller than the wavelength, and a value for a range is a mean over photon energy.", "The lowest plasmon is taken as the first energy at which ε₁ rises through zero with an ε₂ under 2, or under 5 if that zero is sharp. The strongest peak of energy loss can lie far higher. Over 8 eV ε₁ often grazes zero, so the plasmon can be many eV wide, and another zero could have counted. Its energy hasn't been tested against measurement."], "values": {"unscreened_plasma_energy_of_free_electrons_eV": 3.78, "least_unscreened_plasma_energy_over_polarisations_eV": 2.86, "polarisation_of_plasmon_and_onset": "in the direction in which the crystal conducts best", "lowest_plasmon_eV": 15.07, "interband_onset_eV": null, "reflectance_percent": {"450 nm": 41, "550 nm": 46, "633 nm": 55, "650 nm": 57}, "permittivity_at_633_nm": {"ε1": -4.4, "ε2": 12}, "interband_ε2": {"0.5 eV": 66, "0.75 eV": 54, "1 eV": 41, "1.25 eV": 31, "1.5 eV": 20, "2 eV": 12, "3 eV": 11, "5 eV": 7.4}, "plasmonic_quality_−ε1/ε2_at_633_nm": 0.36, "colour_CIELAB": {"L*": 74, "a*": 5, "b*": 6, "C*": 8}, "sunlight_absorbed_by_an_opaque_piece_percent": 41, "daylight_through_a_10_nm_film_percent": 38, "width_of_hyperbolic_range_eV": 0.0, "absorption_of_a_small_sphere_in_water_um2_per_um3": {"400 to 700 nm": 21, "700 to 1350 nm": 5.4}, "mean_interband_ε2_from_800_to_2500_nm": 41}, "structure": {"cell": {"a": 10.348, "b": 4.295, "c": 8.451, "beta": 112.17}, "sites": [["Y", "2a", 0, 0, 0], ["Y", "4i", 0.3639, 0, 0.3091], ["Pt", "4i", 0.0989, 0, 0.4129], ["Pt", "4i", 0.282, 0, 0.9201], ["Si", "4i", 0.3385, 0, 0.6704]], "relaxed_in": "r²SCAN", "starting_structure": "a calculated one from the Alexandria database"}, "ground_state": {"method": "r²SCAN", "program": "dft", "energy_above_hull_meV_per_atom": 32, "magnetic_order": "none"}, "notes_on_the_results": {"notes": ["The free electrons' plasma energy is 3.78 eV (4.9 along b, 3.3 at 26° from c and 2.9 at 48° from a). The plasmon is given for light polarised in the direction in which the crystal conducts best. That polarisation's ε₁ first rises through zero at 2.20 eV, but with an ε₂ of 9.1 that is too damped to count as a plasmon. The lowest zero that is sharp, or has little loss, is the plasmon at 15.07 eV.", "For light polarised in the direction in which the crystal conducts best, the ε₂ of the transitions between bands is already over 1 at 0.3 eV, the lowest energy that is looked at, so no onset is given. A clear window, in which it stays under 1 just above the plasmon, is looked for only where the plasmon lies under 5 eV.", "At 633 nm, depending on the polarisation, the reflectance runs from 52 to 59%, a contrast of 6 points by the unrounded values.", "The absorption of a small sphere of it in water has no strong, clear peak between 0.5 and 5 eV, but rises to 58 μm² per μm³ by 5 eV. The sphere's plasmon needs ε₁ near −3.5 and a small ε₂.", "From 4.42 eV to 6.55 eV, ε₁ is negative for one polarisation and positive for another, and that is the widest of several such stretches. But to count as hyperbolic it has to be larger in size than ε₂ in both, and no such range is 0.05 eV wide. Within that stretch it comes nearest at 4.79 eV, where ε is −1.2 + 8.3i along b and 1.0 + 7.3i at 31° from a."]}, "run_times": {"this_property": ["r²SCAN single point with independent-particle optics (9 atoms, 384 k-points, 192-point k-mesh for the optics, 145 bands, k·p interpolation between the k-points): 2.3 min on 4 vCPUs (AMD EPYC)."]}}